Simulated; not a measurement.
{"formula": "Sc5Pt4In", "space_group": "P4/mmm", "property": "Bader charges", "method": {"name": "r²SCAN, with Bader's analysis of the density", "program": "our DFT code", "known_error": "In our tests on over 100 crystals, our DFT code's and VASP's mean charges of an element differed by 0.01 e in the median, and by about 0.3 e at most, in perchlorates, where our DFT code's match a calculation with all the electrons."}, "notes": ["Sites are numbered by element in the order of the structure's list, and are given only where an element's atoms differ by 0.05 e or more.", "A Bader charge is not an oxidation state: in a salt it's usually smaller, and in an alloy it also counts how the atoms share the space.", "Our own script averages the atoms' charges, and gives any maximum of the density on a bond between two like atoms of a non-metal or metalloid to those atoms.", "Electrons between the atoms, as in an electride, count as an atom's unless the density has a maximum there.", "The values leave out spin–orbit coupling."], "structure": {"cell": {"a": 3.285, "c": 17.345}, "sites": [["Sc", "1a", 0, 0, 0], ["Sc", "2g", 0, 0, 0.1893], ["Sc", "2g", 0, 0, 0.3771], ["Pt", "2h", 0.5, 0.5, 0.0944], ["Pt", "2h", 0.5, 0.5, 0.2855], ["In", "1d", 0.5, 0.5, 0.5]], "relaxed_in": "r²SCAN", "starting_structure": "a calculated one from the Alexandria database"}, "values": {"mean_charges_e": {"Sc": 1.63, "Pt": -1.76, "In": -1.12}, "charges_of_unlike_sites_e": {"Sc1": 1.68, "Sc2": 1.68, "Sc3": 1.55, "Pt1": -1.7, "Pt2": -1.82}, "mean_basin_volumes_Å3": {"Sc": 10.7, "Pt": 25.9, "In": 30.3}}, "ground_state": {"method": "r²SCAN", "program": "our DFT code", "energy_above_hull_meV_per_atom": 29, "magnetic_order": "none"}, "run_times": {"this_property": ["Our DFT code, r²SCAN single point with Bader charges (10 atoms, 484 k-points): 13 s on 4 vCPUs (AMD EPYC)."]}}